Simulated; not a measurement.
{"step": "CH3C(C)CH* → CH3CC* + CH*", "face": "Al₃Ti(110)", "about": "Part of a network of reactions for the thermal atomic layer deposition of Al3Ti on itself. The slab was cut from the crystal at rev-vdW-DF2's lattice (a = 3.833, c = 8.610 Å), and is 8.1 Å thick, with its lowest 57% of atoms held and Al outermost. In rev-vdW-DF2 it had the lowest surface energy of 23 endings of 9 low-index faces that aren't polar, each in its smallest cell, at chemical potentials midway between those of the film's equilibria with its two neighbouring solids. In rev-vdW-DF2's tests of this slab with Cl, CO and an adatom, a finer k-mesh than the energies' moved an energy of adsorption by up to 0.03 eV (1.9%), a wider cell (where the site was the same) by 0.007 eV (0.5%), and more held layers by 0.07 eV (4.5%), where the percentages are of those energies' mean size.", "method": "Plane-wave PAW DFT in our DFT code. rev-vdW-DF2 made the structures and vibrations, from starts that learned potentials proposed, and r²SCAN+rVV10, optB88-vdW and RPBE are single points on those structures. optB88-vdW is close kin to rev-vdW-DF2, so their agreement shows little, and RPBE has no dispersion, so it binds large fragments too weakly. A star marks what is adsorbed. Each fragment is alone in its cell on a clean face, where a film that grows is crowded and rough. Energies are electronic, with no zero-point energy unless they say so. The slab is Al66Ti18, with its lowest 48 atoms held, in a cell of 1.40 nm² by 25 Å, with a dipole correction. Its k-mesh is 2×2 shifted for structures and 3×3 shifted for energies, which are extrapolated from a Gaussian smearing of 0.2 eV. Each energy had a search for lower electronic states. rev-vdW-DF2's also tested for a magnet, and the other methods have spin only where it found one. Wavenumbers are with the slab held still, so by the reduced mass the stretch of a bond to one of its atoms is too low, by up to about half where that atom is much the lighter. Reactants and products are each at their lowest found, and apart, from runs that aren't among those timed here. Atoms count as bonded within 1.22 times the sum of their covalent radii plus 0.1 Å, and hollows of different stacking aren't told apart.", "search": "The learned potential PET-MAD began 18 scans and 40 guesses with the bonds half made, and refined the lowest, which it also tried at 24 other places. Another learned potential climbed from 32 copies of the lowest tops. DFT tried 1 of the lowest paths, and a lower one may exist. Moves between sites and conformers are taken to be faster than the step. One calculator jumped between all these structures, which is the likely cause of any warning on its trajectory's energy.", "known_errors": ["Against 15 barriers of small molecules on Ru, Rh, Ir and NiAl, derived from measurements (three are those of functionals that match molecular beams, one of them RPBE), the mean absolute error was 0.41 eV (46% of the mean size) in rev-vdW-DF2, 0.50 (55%) in r²SCAN+rVV10, 0.35 (39%) in optB88-vdW and 0.16 (18%) in RPBE. On average rev-vdW-DF2 put the 7 from the gas 0.56 eV (77%) too low, the 5 splittings on the surface 0.29 eV (31%) too low and the 3 recombinations 0.28 eV (22%) too high. In rev-vdW-DF2, 29 differences between them of over 0.2 eV (0.87 on average) were 58% off, and 86% had the right sign. So rev-vdW-DF2 missed our pass mark (0.2 eV and 25%, with differences under 50% off and 85% right in sign). RPBE met it. Trends between faces are barely tested. No measured case had a halogen, a precursor or a large ligand, or was on Mo or a silicide.", "A random 162 steps were searched again on PET-MAD alone, about three times as hard and from another seed. In rev-vdW-DF2 its top was over 0.1 eV lower (about 14% of a typical barrier) in 24, and that much higher in 11. Only 10 of the lower ones were converged saddles that lead to the products, and those were at most 0.5 eV lower.", "As a test of the program alone, VASP made r²SCAN+rVV10 single points on the same structures for 1099 steps of smaller fragments without spin. Its barriers differed from our DFT code's by a mean 0.004 eV (0.6% of their mean size), and by at most 0.03."], "outcome": "The top is a saddle that was converged on DFT's forces, with a negative curvature along its mode. DFT relaxations from its two sides gave the structures before and after it. Those could stop at 0.05 eV/Å, so either may be a shelf and no true minimum.", "top_above_the_reactants_eV": {"rev-vdW-DF2": 1.4, "r²SCAN+rVV10": 1.45, "optB88-vdW": 1.36, "RPBE": 1.57, "range": "0.21 eV, 15% of their mean size (0.09 eV without RPBE)"}, "reaction_energy_eV": {"rev-vdW-DF2": 0.6, "r²SCAN+rVV10": 0.64, "optB88-vdW": 0.65, "RPBE": 0.91, "range": "0.31 eV, 44% of their mean size (0.05 eV without RPBE)", "signs": "agree"}, "rates": {"about": "By transition-state theory, at kT/h over the highest in free energy of the top and the two sides, with no tunnelling, diffusion or count of equivalent paths. Where two fragments meet, a constant is per site, and is to be multiplied by both coverages. The adsorbate's atoms vibrate harmonically on a rigid slab, with imaginary modes and those under 50 cm⁻¹ raised to that, which understates the entropy of what is loosely bound.", "°C": [200, 300, 400], "forward": {"rev-vdW-DF2_zero_point_change_to_the_top_eV": -0.07, "rev-vdW-DF2_prefactor_over_the_top_at_300_°C_per_s": "2.6e+12", "log10_rate_constant_per_s": {"rev-vdW-DF2": [-1.8, 0.7, 2.5], "r²SCAN+rVV10": [-2.4, 0.2, 2.1], "optB88-vdW": [-1.4, 1.0, 2.8], "RPBE": [-3.7, -0.8, 1.2], "range": [2.3, 1.8, 1.6], "range_without_RPBE": [1.0, 0.8, 0.7]}}, "backward": {"rev-vdW-DF2_zero_point_change_to_the_top_eV": 0.03, "rev-vdW-DF2_prefactor_over_the_top_at_300_°C_per_s": "4.9e+12", "log10_rate_constant_per_s": {"rev-vdW-DF2": [3.8, 5.4, 6.5], "r²SCAN+rVV10": [3.7, 5.3, 6.4], "optB88-vdW": [4.8, 6.2, 7.2], "RPBE": [5.3, 6.6, 7.5], "range": [1.6, 1.3, 1.1], "range_without_RPBE": [1.1, 0.9, 0.8]}}}, "in_rev-vdW-DF2": {"apart": {"CH3C(C)CH*": "C to 2 Al and 1 Ti; C to 2 Al", "CH*": "C to 3 Al and 1 Ti", "CH3CC*": "C to 3 Al and 1 Ti; C to 2 Al and 1 Ti"}, "along_the_path": {"before": {"eV_against_the_top_on_the_structures_mesh": -1.39, "parting_C2–C3_Å": 1.44, "bonded": "C to 2 Al and 1 Ti; C to 2 Al"}, "top": {"eV_against_the_top_on_the_structures_mesh": 0.0, "parting_C2–C3_Å": 2.31, "bonded": "C to 2 Al and 1 Ti (×2); C to 1 Al and 1 Ti"}, "after": {"eV_against_the_top_on_the_structures_mesh": -0.23, "parting_C2–C3_Å": 3.65, "bonded": "C to 2 Al; C to 1 Al; C to 2 Al and 1 Ti"}}, "at_the_top": {"bonds_to_the_slab_Å": {"C1–Al(s)": [1.89, 2.07], "C1–Ti(s)": [2.39], "C2–Al(s)": [2.24], "C2–Ti(s)": [2.31], "C3–Al(s)": [1.94, 1.96], "C3–Ti(s)": [2.15]}, "own_bonds_Å": {"C1–C2": 1.31, "C3–H4": 1.1, "C2–C5": 1.49, "C5–H6": 1.1, "C5–H7": 1.1, "C5–H8": 1.1}, "bader_charge_e": -3.34, "bader_charges_e": {"C1": -1.31, "C2": -0.43, "C3": -1.76, "H4": 0.03, "C5": 0.06, "H6": 0.01, "H7": 0.03, "H8": 0.02}, "work_function_eV": {"clean": 4.3, "with_it": 4.03}, "d_band_centre_of_the_bonded_atoms_when_clean_eV": 1.23, "largest_move_of_a_slab_atom_Å": 0.56, "wavenumbers_cm-1": "73i 135 184 210 253 310 351 388 474 512 535 649 814 924 969 1024 1345 1409 1415 1623 2921 2984 2993 3023", "structure_Å": "C1 0.00 0.00 1.04; C2 0.93 -0.89 1.33; C3 0.16 -3.02 0.89; H4 0.08 -2.94 1.99; C5 1.81 -1.22 2.49; H6 2.57 -1.97 2.23; H7 1.20 -1.60 3.33; H8 2.32 -0.31 2.84; Ti(s) 0.15 -1.60 -0.73; Al(s) 1.61 0.79 0.01; Al(s) -1.43 0.81 0.10; Al(s) -1.38 -3.93 0.09; Al(s) 1.63 -4.05 0.15"}}, "run_times": ["a search for a fragment's poses with the learned potential PET-MAD (92 atoms): 474 s on 16 vCPUs (Intel Xeon).", "a search for a step's saddles with the learned potential PET-MAD (92 atoms): 602 s on 16 vCPUs (AMD EPYC).", "rev-vdW-DF2 search for a saddle and its ends in our DFT code, with the learned potential PET-MAD choosing the steps (92 atoms): 411 s on 16 vCPUs (AMD EPYC).", "rev-vdW-DF2 relaxation of a slab in our DFT code (84 atoms): 22 s on 16 vCPUs (AMD EPYC).", "rev-vdW-DF2 single point on a slab in our DFT code, with a search for lower electronic states, 3 runs (84 to 92 atoms): 16 to 264 s each on 16 vCPUs (AMD EPYC, Intel Xeon).", "r²SCAN+rVV10 single point on a slab in our DFT code, with a search for lower electronic states, 2 runs (84 to 92 atoms): 87 to 108 s each on 16 vCPUs (AMD EPYC).", "optB88-vdW single point on a slab in our DFT code, with a search for lower electronic states, 2 runs (84 to 92 atoms): 23 to 36 s each on 16 vCPUs (AMD EPYC).", "RPBE single point on a slab in our DFT code, with a search for lower electronic states, 2 runs (84 to 92 atoms): 21 to 29 s each on 16 vCPUs (AMD EPYC).", "searches for saddles and their ends with a learned potential, and not DFT (92 atoms): 32 s on one shared H100.", "rev-vdW-DF2 force constants of an adsorbate by finite differences in our DFT code, 2 runs (92 atoms): 255 to 301 s each on 16 vCPUs (AMD EPYC)."]}